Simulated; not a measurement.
{"step": "AlH3* + CuCl* → AlH3Cl* + Cu*", "face": "Cu(111)", "about": "Part of a network of reactions for the thermal atomic layer deposition of Cu on itself. The slab was cut from the crystal at rev-vdW-DF2's lattice (a = 3.608 Å), and is 6.2 Å thick, with its lowest 50% of atoms held. In rev-vdW-DF2's tests of this slab with Cl, CO and an adatom, a finer k-mesh than the energies' moved an energy of adsorption by up to 0.02 eV (1.4%), a wider cell (where the site was the same) by 0.03 eV (2.2%), and more held layers by 0.04 eV (3.0%), where the percentages are of those energies' mean size.", "method": "Plane-wave PAW DFT in our DFT code. rev-vdW-DF2 made the structures and vibrations, from starts that learned potentials proposed, and r²SCAN+rVV10, optB88-vdW and RPBE are single points on those structures. optB88-vdW is close kin to rev-vdW-DF2, so their agreement shows little, and RPBE has no dispersion, so it binds large fragments too weakly. A star marks what is adsorbed. Each fragment is alone in its cell on a clean face, where a film that grows is crowded and rough. Energies are electronic, with no zero-point energy unless they say so. The slab is Cu64, with its lowest 32 atoms held, in a cell of 0.90 nm² by 22.5 Å, with a dipole correction. Its k-mesh is 2×2 shifted for structures and 4×4 shifted for energies, which are extrapolated from a Gaussian smearing of 0.2 eV. Each energy had a search for lower electronic states. rev-vdW-DF2's also tested for a magnet, and the other methods have spin only where it found one. Wavenumbers are with the slab held still, so by the reduced mass the stretch of a bond to one of its atoms is too low, by up to about half where that atom is much the lighter. Reactants and products are each at their lowest found, and apart, from runs that aren't among those timed here. For a metal complex that any cycle doses, a whole silane, H2, O2, O3 and N2O, that is only among the forms in which it lands from the gas. Atoms count as bonded within 1.22 times the sum of their covalent radii plus 0.1 Å, and hollows of different stacking aren't told apart.", "search": "The learned potential PET-MAD began 36 scans and 80 guesses with the bonds half made, and refined the lowest, which it also tried at 24 other places. Another learned potential climbed from 32 copies of the lowest tops. DFT tried 2 of the lowest paths, and a lower one may exist. Moves between sites and conformers are taken to be faster than the step. One calculator jumped between all these structures, which is the likely cause of any warning on its trajectory's energy.", "known_errors": ["Against 15 barriers of small molecules on Ru, Rh, Ir and NiAl, derived from measurements (three are those of functionals that match molecular beams, one of them RPBE), the mean absolute error was 0.41 eV (46% of the mean size) in rev-vdW-DF2, 0.50 (55%) in r²SCAN+rVV10, 0.35 (39%) in optB88-vdW and 0.16 (18%) in RPBE. On average rev-vdW-DF2 put the 7 from the gas 0.56 eV (77%) too low, the 5 splittings on the surface 0.29 eV (31%) too low and the 3 recombinations 0.28 eV (22%) too high. In rev-vdW-DF2, 29 differences between them of over 0.2 eV (0.87 on average) were 58% off, and 86% had the right sign. So rev-vdW-DF2 missed our pass mark (0.2 eV and 25%, with differences under 50% off and 85% right in sign). RPBE met it. Trends between faces are barely tested. No measured case had a halogen, a precursor or a large ligand, or was on Mo or a silicide.", "In all 26 whole reactions that were checked against tabulated enthalpies (of metal halides, carbonyls and RuO₄), all four methods put the way from the gaseous precursor to the film too far uphill, by a mean 1.6 to 1.9 eV a molecule (47% to 57% of the mean size). Their spread doesn't show this error, and how it's shared among the steps is unknown.", "A random 162 steps were searched again on PET-MAD alone, about three times as hard and from another seed. In rev-vdW-DF2 its top was over 0.1 eV lower (about 14% of a typical barrier) in 24, and that much higher in 11. Only 10 of the lower ones were converged saddles that lead to the products, and those were at most 0.5 eV lower.", "As a test of the program alone, VASP made r²SCAN+rVV10 single points on the same structures for 1099 steps of smaller fragments without spin. Its barriers differed from our DFT code's by a mean 0.004 eV (0.6% of their mean size), and by at most 0.03."], "outcome": "The top is a saddle that was converged on DFT's forces, with a negative curvature along its mode. DFT relaxations from its two sides gave the structures before and after it. Those could stop at 0.05 eV/Å, so either may be a shelf and no true minimum.", "top_above_the_reactants_eV": {"rev-vdW-DF2": 0.21, "r²SCAN+rVV10": 0.27, "optB88-vdW": 0.22, "RPBE": 0.33, "range": "0.12 eV, 47% of their mean size (0.06 eV without RPBE)"}, "reaction_energy_eV": {"rev-vdW-DF2": -0.37, "r²SCAN+rVV10": -0.31, "optB88-vdW": -0.36, "RPBE": -0.56, "range": "0.25 eV, 63% of their mean size (0.06 eV without RPBE)", "signs": "agree"}, "rates": {"about": "By transition-state theory, at kT/h over the highest in free energy of the top and the two sides, with no tunnelling, diffusion or count of equivalent paths. Where two fragments meet, a constant is per site, and is to be multiplied by both coverages. The adsorbate's atoms vibrate harmonically on a rigid slab, with imaginary modes and those under 50 cm⁻¹ raised to that, which understates the entropy of what is loosely bound.", "°C": [200, 300, 400], "forward": {"rev-vdW-DF2_zero_point_change_to_the_top_eV": -0.01, "rev-vdW-DF2_prefactor_over_the_top_at_300_°C_per_s": "2.6e+12", "log10_rate_constant_per_s": {"rev-vdW-DF2": [10.3, 10.6, 10.9], "r²SCAN+rVV10": [9.7, 10.2, 10.5], "optB88-vdW": [10.2, 10.6, 10.9], "RPBE": [9.1, 9.7, 10.1], "range": [1.2, 0.9, 0.8], "range_without_RPBE": [0.6, 0.4, 0.4]}}, "backward": {"rev-vdW-DF2_zero_point_change_to_the_top_eV": -0.05, "rev-vdW-DF2_prefactor_over_the_top_at_300_°C_per_s": "2.2e+12", "log10_rate_constant_per_s": {"rev-vdW-DF2": [6.6, 7.6, 8.4], "r²SCAN+rVV10": [6.6, 7.7, 8.4], "optB88-vdW": [6.6, 7.6, 8.4], "RPBE": [3.4, 5.0, 6.1], "range": [3.2, 2.7, 2.3], "range_without_RPBE": [0.0, 0.1, 0.0]}}}, "in_rev-vdW-DF2": {"apart": {"AlH3*": "Al to 3 Cu; H to 1 Cu (×2)", "CuCl*": "Cu to 3 Cu; Cl to 1 Cu", "AlH3Cl*": "Al to 3 Cu; H to 1 Cu (×3)", "Cu*": "Cu to 3 Cu"}, "along_the_path": {"before": {"eV_against_the_top_on_the_structures_mesh": -0.23, "parting_Cu5–Cl6_Å": 2.21, "forming_Al1–Cl6_Å": 3.6, "bonded": "Al to 3 Cu; H to 1 Cu (×2); Cu to 3 Cu; Cl to 1 Cu"}, "top": {"eV_against_the_top_on_the_structures_mesh": 0.0, "parting_Cu5–Cl6_Å": 3.25, "forming_Al1–Cl6_Å": 3.21, "bonded": "Al to 3 Cu; H to 1 Cu (×2); Cu to 3 Cu; Cl to 2 Cu"}, "after": {"eV_against_the_top_on_the_structures_mesh": -0.42, "parting_Cu5–Cl6_Å": 4.68, "forming_Al1–Cl6_Å": 2.22, "bonded": "Al to 3 Cu; H to 3 Cu; H to 1 Cu; Cu to 3 Cu"}}, "at_the_top": {"bonds_to_the_slab_Å": {"Al1–Cu(s)": [2.44, 2.51, 2.53], "H2–Cu(s)": [1.62], "H3–Cu(s)": [1.64], "Cu5–Cu(s)": [2.38, 2.39, 2.4], "Cl6–Cu(s)": [2.39, 2.39]}, "own_bonds_Å": {"Al1–H2": 1.81, "Al1–H3": 1.75, "Al1–H4": 1.58}, "bader_charge_e": -0.19, "bader_charges_e": {"Al1": 2.02, "H2": -0.5, "H3": -0.55, "H4": -0.68, "Cu5": 0.07, "Cl6": -0.55}, "work_function_eV": {"clean": 5.02, "with_it": 4.94}, "d_band_centre_of_the_bonded_atoms_when_clean_eV": -2.44, "largest_move_of_a_slab_atom_Å": 0.1, "wavenumbers_cm-1": "50i 80 82 93 119 142 178 191 247 288 390 473 497 964 1183 1310 1383 1903", "structure_Å": "Al1 0.00 0.00 2.01; H2 1.70 0.49 1.59; H3 0.00 -1.73 1.71; H4 -0.26 0.38 3.52; Cu5 -5.17 -2.97 1.85; Cl6 -3.19 -0.41 2.06; Cu(s) -0.07 -1.60 0.08; Cu(s) -1.32 0.72 -0.03; Cu(s) 1.26 0.72 0.05; Cu(s) -6.46 -3.77 0.01; Cu(s) -3.89 -3.78 -0.01; Cu(s) -5.20 -1.54 -0.05; Cu(s) -2.64 -1.58 0.05; Cu(s) -3.90 0.70 0.06"}}, "notes": ["Past the top further bonds part, to give AlH2Cl* + Cu* + H*, so the path doesn't end at the equation's products, and any backward rate follows only from detailed balance."], "run_times": ["a search for a fragment's poses with the learned potential PET-MAD (68 atoms): 163 s on 16 vCPUs (Intel Xeon).", "a search for a step's saddles with the learned potential PET-MAD (70 atoms): 2,656 s on 16 vCPUs (AMD EPYC).", "rev-vdW-DF2 search for a saddle and its ends in our DFT code, with the learned potential PET-MAD choosing the steps, 2 runs (70 atoms): 392 to 1,090 s each on 16 vCPUs (AMD EPYC, Intel Xeon).", "rev-vdW-DF2 relaxation of a slab in our DFT code (64 atoms): 33 s on 16 vCPUs (AMD EPYC).", "rev-vdW-DF2 single point on a slab in our DFT code, with a search for lower electronic states, 3 runs (64 to 70 atoms): 61 to 366 s each on 16 vCPUs (AMD EPYC, Intel Xeon).", "r²SCAN+rVV10 single point on a slab in our DFT code, with a search for lower electronic states, 2 runs (64 to 70 atoms): 156 to 608 s each on 16 vCPUs (AMD EPYC, Intel Xeon).", "optB88-vdW single point on a slab in our DFT code, with a search for lower electronic states, 2 runs (64 to 70 atoms): 51 to 124 s each on 16 vCPUs (AMD EPYC, Intel Xeon).", "RPBE single point on a slab in our DFT code, with a search for lower electronic states, 2 runs (64 to 70 atoms): 42 to 77 s each on 16 vCPUs (AMD EPYC).", "searches for saddles and their ends with a learned potential, and not DFT (70 atoms): 19 s on one shared H100.", "rev-vdW-DF2 force constants of an adsorbate by finite differences in our DFT code (70 atoms): 843 s on 16 vCPUs (Intel Xeon)."]}